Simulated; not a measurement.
{"material": "Au(001) on Ti-ended PbTiO₃(100) (tetragonal perovskite structure)", "family": "metal films on oxides and halides", "design": {"metal": "Au(001)", "substrate": "PbTiO3(100):Ti"}, "interface": "Au(001) on Ti-ended PbTiO₃(100) (tetragonal perovskite structure)", "metal_structure": "fcc", "model": "A clean film on a clean face, at 0 K. It is strained to a common cell with at least six of its atoms to a layer, and never to a smaller one or a multiple of that, even where the two lattices match, so it usually meets the face at many different sites. The work of adhesion is the work to part them, or twice the metal's surface energy if that is less. The contact angle follows from it by the Young–Dupré equation.", "method": "r²SCAN+rVV10 with PAW at 450 eV, in the DFT code. The learned potential PET-MAD searched for the face's reconstruction and the film's placing, and DFT relaxed the lowest that it found, with the ceramic's lower half held and the film's outer layers rigid. There is no dipole correction. Each material's crystal and surface energy, and an insulator's band edges, were calculated once beforehand, and aren't among this design's timed runs.", "check_against_measurements": {"summary": "The work of adhesion was compared with published wetting, mostly read at second hand (Harding 1970, Ogino 1973, Li 1992, Gladkikh 2015, and others). Nearly all is of liquid drops, whose works were divided by 0.78, the median ratio of the liquids' measured tensions to the calculated surface energies. On 46 pairs, changes were 0.73 J/m² off, against 0.84 for predicting none, but changes of substrate alone were no better than predicting none, and Fe, Co and Ni on silica came out about 1 J/m² too low. So the least change is supported only for a change of metal. A single contact angle, fitted to all pairs, does better, at 0.60. Pairs that reacted in the laboratory were left out, though some are allowed here, such as Ti on MgO. The angle was not scored, and the height and the barrier are unchecked. Three pairs that were found later, on Y₂O₃ and BaTiO₃, were missed by 0.4 to 0.6 J/m², and leave those figures nearly as they are. Only 16 of the listed crystals were compared, so the rest are unchecked, as are films of Sb, Bi and compounds.", "properties": {"work of adhesion": {"bar": "missed, with an error in a change of 0.73 J/m² where at most 0.45 was allowed, and 73% of signs right where 80% were needed", "least_change_taken_as_resolved": "0.8 J/m²"}}, "failed": {"a work of adhesion's change between two substrates": "an error in a change of 0.68 J/m², against a bar of 0.45 and 0.60 for predicting no change"}}, "warnings": ["This face's ending names its highest atoms, or an ionic crystal's highest cation, which needn't make up its whole outer plane.", "There is no Hubbard U, and no spin unless the metal is a magnet, so electrons that pass to the oxide's cations are poorly described.", "There is no spin–orbit coupling, which weakens the bonds of metallic bismuth, and lowers the conduction edge of a compound of lead or bismuth."], "work_of_adhesion_J_per_m2": 0.89, "work_to_part_J_per_m2": 0.89, "work_to_part_before_sides_relax_J_per_m2": 0.96, "work_to_part_by_PET_MAD_J_per_m2": 0.34, "given_back_as_sides_relax_J_per_m2": {"film": 0.02, "ceramic": 0.06}, "contact_angle_degrees": 111, "metal_surface_energy_J_per_m2": 1.39, "ceramic_surface_energy_mean_of_both_faces_J_per_m2": 1.07, "first_layer_above_highest_ceramic_atom_angstrom": 2.45, "first_layer_to_nearest_ceramic_atom": {"Au–Ti": {"least_angstrom": 2.83, "mean_angstrom": 3.11, "film_atoms": 12, "film_atoms_near_the_least": 8, "near_means_within_angstrom": 0.35}, "Au–O": {"least_angstrom": 2.44, "mean_angstrom": 2.8, "film_atoms": 12, "film_atoms_near_the_least": 6, "near_means_within_angstrom": 0.35}, "Au–Pb": {"least_angstrom": 4.44, "mean_angstrom": 4.68, "film_atoms": 12, "film_atoms_near_the_least": 9, "near_means_within_angstrom": 0.35}}, "in_the_top_angstrom_of_a_cell_of_the_bare_face": "2 O and 1 Ti", "area_angstrom2": 98.0, "film_principal_strains": [0.0022, -0.0308], "angle_as_laid_between_film_shortest_in_plane_bond_and_face_shortest_repeat_degrees": 0.0, "k_mesh": [3, 2, 1], "electron_barrier_with_HSE06_edges_eV": 1.45, "ceramic_HSE06_gap_on_its_mesh_eV": 2.93, "barrier_range_over_the_middle_atoms_eV": 0.23, "barrier_definition": "The bulk's HSE06 conduction edge, lined up on the electrostatic potential at the slab's middle atoms, less the slab's r²SCAN+rVV10 Fermi level. The range is the span of those atoms' line-ups. That span is between single sites of a thin, relaxed slab, and isn't the mean's error. In 173 test designs the innermost atoms alone moved the mean by at most about 0.25 eV.", "bulk_HSE06_and_r2SCAN_edges_seconds_on_16_CPUs": 9, "crystals": ["PbTiO₃ is indexed in P4mm, with a = 3.874 Å, c = 4.215 Å, as DFT relaxed it. It started from the Crystallography Open Database's entry 2107521, which PET-MAD relaxed first."], "structure_relaxed_by_PET_MAD": {"cell_angstrom": [[0.0, 8.43, 0.0], [-11.623, 0.0, 0.0], [0.0, 0.0, 29.662]], "elements": ["Ti", "Ti", "Ti", "Ti", "Ti", "Ti", "O", "O", "O", "O", "O", "O", "O", "O", "O", "O", "O", "O", "Pb", "Pb", "Pb", "Pb", "Pb", "Pb", "O", "O", "O", "O", "O", "O", "Ti", "Ti", "Ti", "Ti", "Ti", "Ti", "O", "O", "O", "O", "O", "O", "O", "O", "O", "O", "O", "O", "Pb", "Pb", "Pb", "Pb", "Pb", "Pb", "O", "O", "O", "O", "O", "O", "Ti", "Ti", "Ti", "Ti", "Ti", "Ti", "O", "O", "O", "O", "O", "O", "O", "O", "O", "O", "O", "O", "Pb", "Pb", "Pb", "Pb", "Pb", "Pb", "O", "O", "O", "O", "O", "O", "Au", "Au", "Au", "Au", "Au", "Au", "Au", "Au", "Au", "Au", "Au", "Au", "Au", "Au", "Au", "Au", "Au", "Au", "Au", "Au", "Au", "Au", "Au", "Au", "Au", "Au", "Au", "Au", "Au", "Au", "Au", "Au", "Au", "Au", "Au", "Au", "Au", "Au", "Au", "Au", "Au", "Au", "Au", "Au", "Au", "Au", "Au", "Au"], "positions_angstrom": [[-5.802, 6.459, 15.076], [-5.809, 2.256, 15.1], [-1.934, 6.462, 15.078], [-1.934, 2.25, 15.098], [-9.682, 6.459, 15.064], [-9.68, 2.261, 15.093], [-5.807, 4.707, 15.011], [-5.814, 0.498, 15.145], [-1.936, 4.714, 15.032], [-1.937, 0.494, 15.132], [-9.687, 4.703, 14.988], [-9.679, 0.499, 15.155], [-7.747, 6.77, 15.133], [-7.744, 2.583, 15.142], [-3.872, 6.776, 15.245], [-3.867, 2.605, 15.278], [0.003, 6.778, 15.174], [-0.006, 2.593, 15.207], [-7.741, 0.041, 13.357], [-7.741, 4.255, 13.351], [-3.868, 0.036, 13.303], [-3.869, 4.247, 13.323], [0.005, 0.036, 13.334], [0.006, 4.249, 13.341], [-5.782, 6.836, 13.226], [-5.764, 2.552, 13.24], [-1.957, 6.825, 13.231], [-1.962, 2.551, 13.246], [-9.695, 6.851, 13.216], [-9.709, 2.548, 13.23], [-5.812, 6.481, 11.254], [-5.81, 2.258, 11.257], [-1.934, 6.478, 11.25], [-1.935, 2.26, 11.252], [-9.683, 6.484, 11.256], [-9.684, 2.254, 11.26], [-5.802, 4.723, 11.274], [-5.801, 0.5, 11.257], [-1.942, 4.72, 11.269], [-1.944, 0.501, 11.264], [-9.69, 4.726, 11.276], [-9.69, 0.498, 11.246], [-7.743, 6.846, 11.272], [-7.744, 2.618, 11.272], [-3.87, 6.86, 11.266], [-3.87, 2.632, 11.255], [-0.006, 6.852, 11.273], [-0.006, 2.624, 11.262], [-7.749, 8.407, 9.332], [-7.749, 4.192, 9.332], [-3.874, 8.407, 9.332], [-3.874, 4.192, 9.332], [0.0, 8.407, 9.332], [0.0, 4.192, 9.332], [-5.812, 6.824, 9.332], [-5.812, 2.609, 9.332], [-1.937, 6.824, 9.332], [-1.937, 2.609, 9.332], [-9.686, 6.824, 9.332], [-9.686, 2.609, 9.332], [-5.812, 6.447, 7.343], [-5.812, 2.232, 7.343], [-1.937, 6.447, 7.343], [-1.937, 2.232, 7.343], [-9.686, 6.447, 7.343], [-9.686, 2.232, 7.343], [-5.81, 4.669, 7.339], [-5.81, 0.454, 7.339], [-1.935, 4.669, 7.339], [-1.935, 0.454, 7.339], [-9.684, 4.669, 7.339], [-9.684, 0.454, 7.339], [-7.748, 6.845, 7.377], [-7.748, 2.63, 7.377], [-3.874, 6.845, 7.377], [-3.874, 2.63, 7.377], [-11.623, 6.845, 7.377], [-11.623, 2.63, 7.377], [-7.752, 8.214, 5.5], [-7.752, 3.999, 5.5], [-3.878, 8.214, 5.5], [-3.878, 3.999, 5.5], [-0.003, 8.214, 5.5], [-0.003, 3.999, 5.5], [-5.811, 6.834, 5.501], [-5.811, 2.619, 5.501], [-1.937, 6.834, 5.501], [-1.937, 2.619, 5.501], [-9.686, 6.834, 5.501], [-9.686, 2.619, 5.501], [-18.112, 8.809, 17.845], [-15.211, 8.798, 17.911], [-12.327, 8.8, 17.894], [-21.036, 8.799, 17.818], [-18.122, 6.009, 17.89], [-15.222, 5.999, 17.828], [-12.33, 6.002, 17.858], [-21.043, 5.995, 17.901], [-18.112, 11.62, 17.848], [-15.213, 11.607, 17.796], [-12.322, 11.607, 17.826], [-21.034, 11.618, 17.856], [-19.582, 10.215, 19.946], [-16.677, 10.224, 19.965], [-13.769, 10.226, 19.972], [-10.856, 10.216, 19.957], [-19.585, 7.423, 19.967], [-16.679, 7.404, 19.982], [-13.773, 7.392, 19.988], [-10.862, 7.41, 19.976], [-19.576, 4.594, 19.996], [-16.658, 4.591, 19.949], [-13.783, 4.586, 19.91], [-10.882, 4.589, 19.98], [-18.132, 8.817, 22.112], [-15.226, 8.817, 22.112], [-12.32, 8.817, 22.112], [-21.038, 8.817, 22.112], [-18.132, 6.007, 22.112], [-15.226, 6.007, 22.112], [-12.32, 6.007, 22.112], [-21.038, 6.007, 22.112], [-18.132, 11.627, 22.112], [-15.226, 11.627, 22.112], [-12.32, 11.627, 22.112], [-21.038, 11.627, 22.112], [-19.585, 10.222, 24.162], [-16.679, 10.222, 24.162], [-13.773, 10.222, 24.162], [-10.868, 10.222, 24.162], [-19.585, 7.412, 24.162], [-16.679, 7.412, 24.162], [-13.773, 7.412, 24.162], [-10.868, 7.412, 24.162], [-19.585, 4.602, 24.162], [-16.679, 4.602, 24.162], [-13.773, 4.602, 24.162], [-10.868, 4.602, 24.162]]}, "structure_relaxed_by_DFT": {"cell_angstrom": [[0.0, 8.43, 0.0], [-11.623, 0.0, 0.0], [0.0, 0.0, 29.662]], "elements": ["Ti", "Ti", "Ti", "Ti", "Ti", "Ti", "O", "O", "O", "O", "O", "O", "O", "O", "O", "O", "O", "O", "Pb", "Pb", "Pb", "Pb", "Pb", "Pb", "O", "O", "O", "O", "O", "O", "Ti", "Ti", "Ti", "Ti", "Ti", "Ti", "O", "O", "O", "O", "O", "O", "O", "O", "O", "O", "O", "O", "Pb", "Pb", "Pb", "Pb", "Pb", "Pb", "O", "O", "O", "O", "O", "O", "Ti", "Ti", "Ti", "Ti", "Ti", "Ti", "O", "O", "O", "O", "O", "O", "O", "O", "O", "O", "O", "O", "Pb", "Pb", "Pb", "Pb", "Pb", "Pb", "O", "O", "O", "O", "O", "O", "Au", "Au", "Au", "Au", "Au", "Au", "Au", "Au", "Au", "Au", "Au", "Au", "Au", "Au", "Au", "Au", "Au", "Au", "Au", "Au", "Au", "Au", "Au", "Au", "Au", "Au", "Au", "Au", "Au", "Au", "Au", "Au", "Au", "Au", "Au", "Au", "Au", "Au", "Au", "Au", "Au", "Au", "Au", "Au", "Au", "Au", "Au", "Au"], "positions_angstrom": [[-5.816, 6.444, 15.047], [-5.828, 2.266, 15.069], [-1.943, 6.454, 15.046], [-1.94, 2.247, 15.068], [-9.691, 6.44, 15.043], [-9.687, 2.277, 15.066], [-5.816, 4.693, 14.989], [-5.837, 0.501, 15.166], [-1.942, 4.706, 14.983], [-1.933, 0.492, 15.143], [-9.69, 4.687, 14.989], [-9.68, 0.505, 15.168], [-7.751, 6.753, 15.093], [-7.752, 2.586, 15.116], [-3.876, 6.749, 15.243], [-3.872, 2.601, 15.251], [-0.007, 6.756, 15.162], [-0.017, 2.602, 15.209], [-7.753, 0.033, 13.348], [-7.751, 4.255, 13.319], [-3.878, 0.04, 13.268], [-3.875, 4.25, 13.295], [-0.006, 0.03, 13.312], [-0.014, 4.25, 13.313], [-5.766, 6.853, 13.219], [-5.764, 2.542, 13.228], [-1.965, 6.853, 13.218], [-1.958, 2.545, 13.23], [-9.711, 6.855, 13.212], [-9.723, 2.544, 13.223], [-5.816, 6.48, 11.237], [-5.813, 2.252, 11.238], [-1.938, 6.48, 11.233], [-1.938, 2.253, 11.234], [-9.686, 6.481, 11.24], [-9.689, 2.249, 11.239], [-5.803, 4.718, 11.28], [-5.799, 0.49, 11.254], [-1.944, 4.716, 11.281], [-1.946, 0.49, 11.259], [-9.692, 4.719, 11.276], [-9.694, 0.49, 11.247], [-7.746, 6.834, 11.284], [-7.748, 2.607, 11.275], [-3.873, 6.849, 11.264], [-3.873, 2.616, 11.254], [-0.008, 6.841, 11.274], [-0.008, 2.611, 11.258], [-7.749, 8.407, 9.332], [-7.749, 4.192, 9.332], [-3.874, 8.407, 9.332], [-3.874, 4.192, 9.332], [0.0, 8.407, 9.332], [0.0, 4.192, 9.332], [-5.812, 6.824, 9.332], [-5.812, 2.609, 9.332], [-1.937, 6.824, 9.332], [-1.937, 2.609, 9.332], [-9.686, 6.824, 9.332], [-9.686, 2.609, 9.332], [-5.812, 6.447, 7.343], [-5.812, 2.232, 7.343], [-1.937, 6.447, 7.343], [-1.937, 2.232, 7.343], [-9.686, 6.447, 7.343], [-9.686, 2.232, 7.343], [-5.81, 4.669, 7.339], [-5.81, 0.454, 7.339], [-1.935, 4.669, 7.339], [-1.935, 0.454, 7.339], [-9.684, 4.669, 7.339], [-9.684, 0.454, 7.339], [-7.748, 6.845, 7.377], [-7.748, 2.63, 7.377], [-3.874, 6.845, 7.377], [-3.874, 2.63, 7.377], [-11.623, 6.845, 7.377], [-11.623, 2.63, 7.377], [-7.752, 8.214, 5.5], [-7.752, 3.999, 5.5], [-3.878, 8.214, 5.5], [-3.878, 3.999, 5.5], [-0.003, 8.214, 5.5], [-0.003, 3.999, 5.5], [-5.811, 6.834, 5.501], [-5.811, 2.619, 5.501], [-1.937, 6.834, 5.501], [-1.937, 2.619, 5.501], [-9.686, 6.834, 5.501], [-9.686, 2.619, 5.501], [-18.099, 8.825, 17.657], [-15.209, 8.835, 17.745], [-12.35, 8.822, 17.71], [-21.048, 8.817, 17.638], [-18.142, 6.019, 17.788], [-15.229, 6.044, 17.643], [-12.308, 6.028, 17.702], [-21.031, 6.008, 17.822], [-18.124, 11.652, 17.736], [-15.219, 11.641, 17.598], [-12.302, 11.636, 17.638], [-21.025, 11.655, 17.771], [-19.581, 10.21, 19.769], [-16.673, 10.234, 19.776], [-13.767, 10.247, 19.771], [-10.866, 10.219, 19.77], [-19.583, 7.45, 19.794], [-16.673, 7.426, 19.792], [-13.775, 7.406, 19.792], [-10.872, 7.437, 19.793], [-19.569, 4.601, 19.851], [-16.631, 4.605, 19.771], [-13.787, 4.598, 19.694], [-10.904, 4.599, 19.815], [-18.131, 8.817, 21.87], [-15.225, 8.817, 21.87], [-12.32, 8.817, 21.87], [-21.037, 8.817, 21.87], [-18.131, 6.007, 21.87], [-15.225, 6.007, 21.87], [-12.32, 6.007, 21.87], [-21.037, 6.007, 21.87], [-18.131, 11.627, 21.87], [-15.225, 11.627, 21.87], [-12.32, 11.627, 21.87], [-21.037, 11.627, 21.87], [-19.584, 10.222, 23.92], [-16.678, 10.222, 23.92], [-13.772, 10.222, 23.92], [-10.867, 10.222, 23.92], [-19.584, 7.412, 23.92], [-16.678, 7.412, 23.92], [-13.772, 7.412, 23.92], [-10.867, 7.412, 23.92], [-19.584, 4.602, 23.92], [-16.678, 4.602, 23.92], [-13.772, 4.602, 23.92], [-10.867, 4.602, 23.92]]}, "run_times": ["search of a film's placings with PET-MAD (138 atoms): 106 s on 16 vCPUs (AMD EPYC).", "r²SCAN+rVV10 relaxation of a slab, 5 runs (48 to 138 atoms): 56 to 347 s each on 16 vCPUs (AMD EPYC, Intel Xeon).", "r²SCAN+rVV10 levels of a slab (138 atoms): 116 s on 16 vCPUs (Intel Xeon)."]}